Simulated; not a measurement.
{"formula": "Mg5SeS4", "space_group": "I4/mmm", "property": "point defect", "of": {"defect": "F on S's site", "site": ["S", "4e", 0, 0, 0.1018]}, "method": {"name": "HSE06 supercell at one k-point, with the atoms held where r²SCAN left them after a search in PBEsol, and corrected for its size", "program": "VASP 6.6.1, with our DFT code for the band gap and the permittivities, and pydefect 0.10.1 for the correction", "known_error": "Twenty donors' levels were 0.13 eV from measured ones on average, but the eight deeper than 0.1 eV were 0.3 off and the worst 1.2."}, "notes": ["Charges from +1 to −1 were calculated, in a supercell of 90 atoms whose images lie 11.2 Å apart. There, at one mean-value k-point, away from Γ, VASP relaxed twelve defect structures with PBEsol, and then, with r²SCAN, the best at each charge that the defect held. A relaxation stops, often at its first step in the second functional, once it is predicted to gain under 4 meV more in the first or 8 meV in the second, and that gain is counted. One that runs out of steps may have up to 50 meV left. The size correction (after Kumagai and Oba) uses a static permittivity of 15.5 to 15.9 by axis. Of two sites it is on the one that is lowest at a charge of +1, by 0.02 eV in PBEsol. Its other charges were started only there, and on another site its levels may differ.", "Only the nearest neighbours are listed, so longer bonds may be left out.", "The remaining notes are on the crystal's structure and ground state.", "The gap in r²SCAN is typically 20 to 30% too narrow, by our tests."], "caution": "Some of these results are doubtful; see the notes after them.", "structure": {"cell": {"a": 3.722, "c": 26.274}, "sites": [["Mg", "2a", 0, 0, 0], ["Mg", "4e", 0, 0, 0.2003], ["Mg", "4e", 0, 0, 0.3964], ["Se", "2b", 0, 0, 0.5], ["S", "4e", 0, 0, 0.1018], ["S", "4e", 0, 0, 0.2989]], "relaxed_in": "r²SCAN", "starting_structure": "a calculated one from the Alexandria database"}, "values": {"host_band_gap_eV": 3.51, "stable_charges": [1, 0, -1], "transition_levels": [{"charges": "+1/0", "above_valence_band_eV": 3.36, "below_conduction_band_eV": 0.16}, {"charges": "0/-1", "above_valence_band_eV": 3.42, "below_conduction_band_eV": 0.1}]}, "ground_state": {"method": "r²SCAN", "program": "our DFT code", "energy_above_hull_meV_per_atom": 13, "magnetic_order": "none"}, "notes_on_the_results": {"notes": ["VASP then ran HSE06 on three of the defect's structures and on the perfect cell, with the atoms held. Those are the states that were stable in r²SCAN or might become so, and the hybrid hasn't tested any other charge. The valence-band top is the perfect cell's highest level, moved by r²SCAN's step from its k-point to the true top, and the gap of 3.5 eV is HSE06's by our DFT code.", "As the Fermi level rises through the gap, the defect's charge goes from +1 to 0, then −1. (+1/0) lies 3.36 eV above the valence-band top and 0.16 eV below the conduction-band bottom. (0/−1) lies 3.42 eV above the valence-band top and 0.10 eV below the conduction-band bottom.", "Counting from the valence-band top, the study from r²SCAN's energies, in the same gap, has (+1/0) at 3.42 eV.", "At a charge of +1, it has 5 Mg at 2.01 to 2.83 Å, where S had 6 Mg at 2.59 to 2.68 Å (of which 1 Mg is now 3.48 Å away), and lies 0.5 Å off the site. At a charge of 0, with one unpaired electron and 58% of the atoms' spin on three Mg, one F, two Se and one S, it has 3 Mg at 2.08 to 2.11 Å, where S had 6 Mg at 2.59 to 2.68 Å (of which 3 Mg are now 3.32 to 3.46 Å away), and lies 0.9 Å off the site. At a charge of −1, it has 3 Mg at 2.02 to 2.07 Å, where S had 6 Mg at 2.59 to 2.68 Å (of which 3 Mg are now 3.08 to 3.33 Å away), and lies 1.1 Å off the site.", "Not every starting structure settled in the search for a distortion that traps an electron at a charge of +1, so a lower state at a charge of 0 may have been missed.", "The charge 0 is stable by only 0.03 eV, which is within this method's error, so it may not be stable at all. The level (0/−1) lies so near the conduction-band bottom that the charge −1 may not be stable. HSE06 often makes so wide a gap too narrow, by a few tenths of an eV or, in the widest, by over 2 eV, so levels may lie further from one edge or both than is given, and one just inside the true gap may be missed."]}, "run_times": {"this_property": ["Our DFT code, r²SCAN single point (10 atoms, 49 k-points): 6 s on 4 vCPUs (AMD EPYC).", "Our DFT code, HSE06 single point with band energies (10 atoms, 25 k-points, bands at 4 k-points): 22 s on 16 vCPUs (AMD EPYC).", "Our DFT code, r²SCAN single point with band energies (10 atoms, 144 k-points, bands at 4 k-points): 6 s on 4 vCPUs (AMD EPYC).", "Our DFT code, r²SCAN DFPT Γ-point phonons, permittivity and Born charges with their ground state (10 atoms, 49 k-points, further k-points of its own for the field's response): 23 s on 16 vCPUs (Intel Xeon).", "pydefect, finite-size charge corrections, 21 runs: 2 to 4 s each on 4 vCPUs (AMD EPYC), summing to 63 s.", "Its runs, timed or not, include those on the perfect crystal, and the semilocal search for the defect's structures."]}}